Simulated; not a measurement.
{"formula": "Y3NbO7", "space_group": "P-1", "property": "Seebeck coefficient against doping and temperature", "of": {"carriers": "holes"}, "method": {"name": "Boltzmann equation at a constant relaxation time, on HSE06's bands with spin–orbit coupling, as our own script fitted them to its levels and r²SCAN's", "program": "The DFT code and BoltzTraP2 26.3.1"}, "notes": ["BoltzTraP2 interpolated the bands from 281 k-points that symmetry leaves distinct, and misses further points near the edges by about 1 meV.", "Each mass is that of one parabolic band with as many holes and the same conductivity or Seebeck coefficient.", "The values without an axis are for grains of all orientations side by side. In so low a symmetry the axes are the conductivity's principal ones, which are found anew at each doping and temperature.", "While one sign of carrier conducts, the coefficient depends on how the relaxation time changes with energy, and not on its length. The second set of values has scattering in proportion to the density of states, which in doped crystals missed measurements by more, nearly always falling short, and sometimes had the wrong sign.", "Doping only moves the Fermi level in the static crystal's bands, which is crude at 10²¹ per cm³. Phonon drag and polarons are left out, and whether the crystal can be so doped or so heated isn't calculated.", "The remaining notes are on the crystal's structure and ground state.", "In a wide-gap oxide of Ti, V, Nb, Ta, Mo or W, the gap in r²SCAN is typically 0 to 15% below the measured edge of absorption, by our tests."], "caution": "Some of these results are doubtful; see the notes after them.", "values": {"net_doping_per_cm3": [1e+18, 1e+19, 1e+20, 1e+21], "seebeck_coefficient_microvolt_per_K": {"300 K": [687, 489, 295, 122], "600 K": [782, 584, 386, 195], "900 K": [827, 629, 431, 235]}, "seebeck_coefficient_with_scattering_by_density_of_states_microvolt_per_K": {"300 K": [603, 405, 211, 44], "600 K": [720, 521, 324, 141], "900 K": [784, 586, 389, 199]}, "seebeck_coefficient_by_axis_microvolt_per_K": {"best conducting": {"300 K": [678, 480, 286, 112], "600 K": [771, 572, 375, 183], "900 K": [814, 616, 418, 222]}, "second": {"300 K": [684, 486, 292, 129], "600 K": [802, 604, 407, 222], "900 K": [856, 658, 460, 264]}, "third": {"300 K": [744, 545, 348, 154], "600 K": [797, 598, 399, 196], "900 K": [826, 628, 429, 232]}}, "conductivity_over_relaxation_time_1e18_per_ohm_m_s": {"300 K": [0.008, 0.08, 0.76, 5.4], "600 K": [0.0041, 0.041, 0.4, 3.5], "900 K": [0.0029, 0.029, 0.29, 2.7]}, "conductivity_over_relaxation_time_by_axis_1e18_per_ohm_m_s": {"best conducting": {"300 K": [0.016, 0.16, 1.5, 10], "600 K": [0.0076, 0.075, 0.74, 6.3], "900 K": [0.0051, 0.051, 0.5, 4.6]}, "second": {"300 K": [0.0053, 0.053, 0.51, 3.7], "600 K": [0.0028, 0.028, 0.28, 2.6], "900 K": [0.0023, 0.023, 0.23, 2.2]}, "third": {"300 K": [0.0027, 0.027, 0.27, 2.3], "600 K": [0.0019, 0.019, 0.19, 1.6], "900 K": [0.0014, 0.014, 0.14, 1.3]}}, "fermi_level_below_the_valence_band_top_eV": {"300 K": [-0.15, -0.09, -0.03, 0.04], "600 K": [-0.37, -0.25, -0.13, 0.0], "900 K": [-0.61, -0.43, -0.25, -0.06]}, "conductivity_mass_in_electron_masses": {"300 K": [3.5, 3.5, 3.7, 5.2], "600 K": [6.9, 6.9, 7.0, 8.1], "900 K": [9.6, 9.6, 9.7, 11]}, "seebeck_mass_in_electron_masses": {"300 K": [4.5, 4.5, 4.5, 4.6], "600 K": [4.7, 4.7, 4.7, 4.6], "900 K": [4.4, 4.4, 4.4, 4.3]}, "highest_power_factor_over_relaxation_time_1e10_W_per_m_K2_s": {"300 K": 9.3, "600 K": 13, "900 K": 15}, "doping_at_that_power_factor_per_cm3": {"300 K": 4e+20, "600 K": 1e+21, "900 K": 1e+21}, "seebeck_coefficient_at_that_power_factor_microvolt_per_K": {"300 K": 178, "600 K": 195, "900 K": 235}, "gap_of_these_bands_eV": 4.46}, "structure": {"cell": {"a": 6.328, "b": 6.446, "c": 7.542, "alpha": 73.21, "beta": 89.73, "gamma": 82.41}, "sites": [["Y", "2i", 0.2639, 0.4577, 0.3912], ["Y", "2i", 0.2634, 0.4631, 0.8838], ["Y", "2i", 0.4546, 0.993, 0.2499], ["Nb", "1a", 0, 0, 0], ["Nb", "1b", 0, 0, 0.5], ["O", "2i", 0.0745, 0.6672, 0.6053], ["O", "2i", 0.0785, 0.6774, 0.0528], ["O", "2i", 0.0877, 0.9574, 0.2617], ["O", "2i", 0.2904, 0.0683, 0.5174], ["O", "2i", 0.2914, 0.0711, 0.9494], ["O", "2i", 0.4427, 0.3476, 0.1649], ["O", "2i", 0.4602, 0.3608, 0.6594]], "relaxed_in": "r²SCAN", "starting_structure": "a guess, made by putting other elements into another crystal's structure, and relaxing or resizing it with learned potentials"}, "ground_state": {"method": "r²SCAN", "program": "dft", "energy_above_hull_meV_per_atom": 7, "magnetic_order": "none"}, "notes_on_the_results": {"notes": ["The bands are r²SCAN's, corrected by a fit to HSE06's own levels at 40 k-points. Near the edges the fit misses a point that is left out of it by about 2 meV, on average.", "The bands have a gap of 4.46 eV, against a gap of 3.40 eV in r²SCAN with spin–orbit coupling.", "Within 0.3 eV of their top, the valence bands have maxima at Γ (one valley), at a point near k = (0.43, 0.22, −0.17) (2 valleys, 0.03 eV lower), at a point near k = (0.42, 0.08, −0.12) (2 valleys, 0.11 eV lower), at a point near k = (0.42, 0.35, −0.27) (2 valleys, 0.12 eV lower) and further off at other points. Here k is in the reciprocal axes of the conventional cell. Valleys with a barrier of under 15 meV between them count as one.", "The highest power factor is sought among the dopings of 10¹⁷ to 10²¹ per cm³ that give the coefficient the carriers' own sign, and leave the Fermi level within 0.5 eV of the gap. At 600 and 900 K it is still rising at one of those limits."], "on_the_method": {"known_error": "In our only tests with gaps over 1 eV in r²SCAN, on three oxides and TiCoSb, whose gaps reach 2.2 eV, it fell short of all 14 measured coefficients, typically by a third."}}, "run_times": {"this_property": ["r²SCAN+SOC single point with band energies, 6 runs (22 atoms, 36 k-points): from 22 s (bands at 10 k-points) to 59 s (bands at 76 k-points) on 16 vCPUs (AMD EPYC), summing to 4.4 min.", "Gaussian-process model of a hybrid's correction to the bands, 3 runs: 2 to 3 s each on 4 vCPUs (Intel Xeon), summing to 8 s.", "HSE06+SOC single point with band energies, 4 runs (22 atoms, 18 k-points, light settings): from 58 s (bands at 6 k-points) to 1.8 min (bands at 9 k-points) on 32 vCPUs (AMD EPYC), summing to 5.7 min.", "BoltzTraP2, band interpolation and Boltzmann transport (22 atoms, 20 bands, 281 irreducible k-points): 5 s on 4 vCPUs (Intel Xeon).", "BoltzTraP2, band interpolation and search for valleys (22 atoms, 20 bands, 281 irreducible k-points): 2 s on 4 vCPUs (Intel Xeon).", "Together these used 4.2 vCPU-hours."]}}